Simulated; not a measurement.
{"formula": "NH4HS2O7", "space_group": "P2_1/c", "property": "refractive index and optical absorption", "method": {"name": "r²SCAN+rVV10 by independent particles, moved to HSE06's gap, without excitons, local fields, phonons or spin–orbit coupling", "program": "dft", "known_error": "In our tests on three crystals of molecules or rare-gas atoms the refractive index was 6 to 9% too high, partly because their relaxed cells are denser than the measured ones."}, "notes": ["The onsets rest on HSE06's gap, which is too narrow in such crystals, and leave out excitons, which lower a real edge and so take back much of that error, or reverse it. In our two tests, that gap lay 0.3 and 0.4 eV above the measured edge of absorption.", "The remaining notes are on the crystal's structure and ground state.", "In a crystal of molecules, the gap in r²SCAN+rVV10 was typically 35 to 45% narrower than by G₀W₀ in our tests."], "values": {"refractive_index_at_long_wavelengths": 1.55, "electronic_permittivity": 2.4, "refractive_index_at_589_nm": 1.56, "refractive_index_at_589_nm_by_polarisation": {"along b": 1.55, "at 34° from a": 1.55, "at 50° from c": 1.58}, "birefringence_at_long_wavelengths": 0.029, "birefringence_at_589_nm": 0.03, "abbe_number": 81, "onset_of_direct_absorption_at_1_per_μm_eV": 8.65, "onset_above_band_gap_eV": 1.05, "onset_of_direct_absorption_at_10_per_μm_eV": 9.29, "direct_absorption_at_589_nm_per_μm": 0, "efficiency_of_an_ideal_solar_cell_0.5_μm_thick_by_direct_absorption_percent": 0.0}, "structure": {"cell": {"a": 7.222, "b": 10.592, "c": 8.425, "beta": 106.75}, "sites": [["N", "4e", 0.1677, 0.2064, 0.0354], ["H", "4e", 0.086, 0.2569, 0.6056], ["H", "4e", 0.0855, 0.1477, 0.9463], ["H", "4e", 0.2145, 0.2207, 0.4769], ["H", "4e", 0.2832, 0.1592, 0.1103], ["H", "4e", 0.3909, 0.5472, 0.2135], ["S", "4e", 0.1826, 0.5581, 0.8895], ["S", "4e", 0.4137, 0.6041, 0.6702], ["O", "4e", 0.0176, 0.6268, 0.7896], ["O", "4e", 0.1939, 0.0726, 0.3471], ["O", "4e", 0.2263, 0.5866, 0.0647], ["O", "4e", 0.2356, 0.6018, 0.5413], ["O", "4e", 0.3753, 0.6263, 0.8465], ["O", "4e", 0.4397, 0.194, 0.8301], ["O", "4e", 0.4946, 0.032, 0.1839]], "relaxed_in": "r²SCAN+rVV10", "starting_structure": "a calculated one from the Materials Project"}, "ground_state": {"method": "r²SCAN+rVV10", "program": "dft", "energy_above_hull_meV_per_atom": 4, "magnetic_order": "none"}, "notes_on_the_results": {"notes": ["Every transition is moved up by 1.34 eV, which makes the least direct gap 7.61 eV, as in HSE06. That is also its band gap, to within 0.02 eV.", "The transition across r²SCAN+rVV10's least direct gap, at Γ, is forbidden or nearly so: its Kane energy 2|p|²/m is under 0.01 eV. The first transition at that point whose mean Kane energy is 1 eV or more lies 1.61 eV higher.", "Direct absorption that is under 1 per μm, but can still matter in a thick piece, begins at the least direct gap of 7.61 eV.", "Some polarisation reaches 1 per μm at 8.59 eV, and at 8.77 eV all of them do, a spread of 0.18 eV. The first polarisation lies at 10° from a and the last perpendicular to the ab plane, 79° apart.", "Up to 15 eV, the mean ε₂, smoothed by 0.1 eV, has a peak of 3.7 at 11.1 eV."]}, "run_times": {"this_property": ["HSE06 single point with band energies (60 atoms, 12 k-points, bands at 7 k-points): 26 s on 16 vCPUs (AMD EPYC).", "r²SCAN+rVV10 single point with independent-particle optics (60 atoms, 36 k-points, 285 bands, k·p interpolation between the k-points): 38 s on 16 vCPUs (AMD EPYC).", "r²SCAN+rVV10 single point with independent-particle optics (60 atoms, 36 k-points, 1 k-point for the optics, 106 empty bands): 40 s on 16 vCPUs (Intel Xeon).", "Together these used 28 vCPU-minutes."]}}